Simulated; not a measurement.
{"formula": "GaPTeS3", "space_group": "P1", "property": "spin–orbit splittings at the band edges", "method": {"name": "r²SCAN with spin–orbit coupling", "program": "dft", "known_error": "In our tests on 11 semiconductors with no atom heavier than tellurium, r²SCAN's split-off energies were typically 5% under the measured ones (in Carrier and Wei, arXiv:cond-mat/0403409), while its gaps are usually too narrow, and its spin splittings have had only one test against measurement (Sakano et al., arXiv:1205.3005)."}, "notes": ["The bands, and so the gap, were made self-consistent with spin–orbit coupling, with no atom moved.", "Coordinates of k are in the reciprocal axes of the conventional cell.", "The remaining notes are on the crystal's structure and ground state.", "The gap in r²SCAN+rVV10 is typically 20 to 30% too narrow, by our tests."], "structure": {"cell": {"a": 5.595, "b": 5.894, "c": 5.936, "alpha": 115.59, "beta": 117.56, "gamma": 90.86}, "sites": [["Ga", "1a", 0, 0, 0], ["P", "1a", 0.2647, 0.7768, 0.5118], ["Te", "1a", 0.8523, 0.4099, 0.2385], ["S", "1a", 0.1552, 0.091, 0.7406], ["S", "1a", 0.3665, 0.8762, 0.2682], ["S", "1a", 0.5955, 0.6699, 0.7508]], "relaxed_in": "r²SCAN+rVV10", "starting_structure": "a calculated one from the Open Quantum Materials Database"}, "values": {"r²SCAN_gap_without_the_coupling_eV": 1.61, "r²SCAN_gap_with_the_coupling_eV": 1.61, "valence_top_at": "near k = (0.5, −0.49, 0.01)", "conduction_bottom_at": "near k = (0.01, −0.01, 0.49)", "valence_spin_splitting_meV": 6, "valence_spin_splitting_coefficient_α_eV_Å": 0.17, "conduction_spin_splitting_meV": 6, "conduction_spin_splitting_coefficient_α_eV_Å": 0.2}, "ground_state": {"method": "r²SCAN+rVV10", "program": "dft", "energy_above_hull_meV_per_atom": 74, "magnetic_order": "none"}, "notes_on_the_results": {"notes": ["Without the coupling, neither edge is a threefold level that lies clear of the other bands, so no split-off energy is given.", "Spins at the valence edge: the band's two branches lie 6.4 meV apart. The edge lies 0.019 Å⁻¹ from the zone-boundary point k = (0.5, −0.5, 0), where time reversal makes them meet, and 2.0 meV higher than the band there. Near that point they part by 2αk, with a linear coefficient α of 0.17 eV Å roughly along [1 3 3] and next to nothing across it. The spins keep mostly to one axis, roughly along [3 0 1]. Their component along it makes up 98% of their squared length, with each direction of k weighted by its splitting squared. Rashba's pattern makes up 44% of the spins' squared length, with the same weights.", "Spins at the conduction edge: the band's two branches lie 6.2 meV apart. The edge lies 0.016 Å⁻¹ from the zone-boundary point k = (0, 0, 0.5), where time reversal makes them meet, and 1.6 meV lower than the band there. Near that point they part by 2αk, with a linear coefficient α of 0.20 eV Å roughly along [0 1 1] and next to nothing across it. The spins keep mostly to one axis, roughly along [1 −1 3]. Their component along it makes up 97% of their squared length, with each direction of k weighted by its splitting squared. Rashba's pattern makes up 36% of the spins' squared length, with the same weights."]}, "run_times": {"this_property": ["r²SCAN single point, 2 runs (6 atoms): 9 s (4×4×4 k-mesh) and 23 s (294 k-points) on 4 vCPUs (AMD EPYC).", "r²SCAN single point with band energies (6 atoms, 4×4×4 k-mesh, bands at 246 k-points): 9 s on 16 vCPUs (AMD EPYC).", "r²SCAN single point with band energies, 2 runs (6 atoms, 4×4×4 k-mesh): 8 s (bands at 15 k-points) and 12 s (bands at 59 k-points) on 4 vCPUs (AMD EPYC).", "r²SCAN+SOC single point with band energies (6 atoms, 4×4×4 k-mesh, with a search for the band edges over many further k-points): 18 s on 16 vCPUs (AMD EPYC).", "Together these used 11 vCPU-minutes."]}}